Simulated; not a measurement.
{"formula": "BaGeSe2", "space_group": "Pmc2_1", "property": "Bader charges", "method": {"name": "r²SCAN+rVV10, with Bader's analysis of the density", "program": "our DFT code", "known_error": "In our tests on over 100 crystals, our DFT code's and VASP's mean charges of an element differed by 0.01 e in the median, and by about 0.3 e at most, in perchlorates, where our DFT code's match a calculation with all the electrons."}, "notes": ["Sites are numbered by element in the order of the structure's list, and are given only where an element's atoms differ by 0.05 e or more.", "A Bader charge is not an oxidation state: in a salt it's usually smaller, and in an alloy it also counts how the atoms share the space.", "Our own script averages the atoms' charges, and gives any maximum of the density on a bond between two like atoms of a non-metal or metalloid to those atoms."], "caution": "The crystal's structure or ground state is in some doubt; see the notes after the results.", "values": {"mean_charges_e": {"Ba": 1.41, "Ge": 0.56, "Se": -0.99}, "charges_of_unlike_sites_e": {"Se1": -0.91, "Se2": -1.06}, "mean_basin_volumes_Å3": {"Ba": 25.9, "Ge": 22.5, "Se": 33.3}}, "structure": {"cell": {"a": 4.284, "b": 4.554, "c": 11.793}, "sites": [["Ba", "2a", 0, 0.2101, 0], ["Ge", "2b", 0.5, 0.3822, 0.2296], ["Se", "2a", 0, 0.277, 0.716], ["Se", "2b", 0.5, 0.2936, 0.43]], "relaxed_in": "r²SCAN+rVV10", "starting_structure": "a calculated one from the Open Quantum Materials Database"}, "ground_state": {"method": "r²SCAN+rVV10", "program": "our DFT code", "energy_above_hull_meV_per_atom": 82, "magnetic_order": "none"}, "notes_on_the_results": {"notes": ["The remaining notes are on the crystal's structure and ground state.", "At its size, the gap in r²SCAN+rVV10 is typically 20 to 40% too narrow, by our tests, and can be under half the real one."]}, "run_times": {"this_property": ["Our DFT code, r²SCAN+rVV10 single point with Bader charges (8 atoms, 168 k-points): 30 s on 4 vCPUs (AMD EPYC)."]}}